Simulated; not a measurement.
{"formula": "LiTl3Te2S6", "space_group": "C2/m", "property": "spin–orbit splittings at the band edges", "method": {"name": "r²SCAN with spin–orbit coupling", "program": "dft", "known_error": "In our tests on 11 semiconductors with no atom heavier than tellurium, r²SCAN's split-off energies were typically 5% under the measured ones (in Carrier and Wei, arXiv:cond-mat/0403409), while its gaps are usually too narrow, and its spin splittings have had only one test against measurement (Sakano et al., arXiv:1205.3005)."}, "notes": ["The bands, and so the gap, were made self-consistent with spin–orbit coupling, with no atom moved.", "The crystal has an inversion, which with time reversal keeps every level twofold, so no band's spins are split.", "Coordinates of k are in the reciprocal axes of the conventional cell.", "The remaining notes are on the crystal's structure and ground state.", "The ground state's two gaps alone don't show whether spin–orbit coupling has inverted the bands.", "With spin–orbit coupling a gap in r²SCAN is usually too narrow, unless the bands are inverted, so it needn't be nearer the real one than the gap without."], "caution": "Some of these results are doubtful; see the notes after them.", "values": {"r²SCAN_gap_without_the_coupling_eV": 0.46, "r²SCAN_gap_with_the_coupling_eV": 0.29, "valence_top_at": "Γ", "conduction_bottom_at": "zone-boundary point k = (0, 1, 0)", "valence_spin_splitting_meV": 0, "valence_spin_splitting_coefficient_α_eV_Å": 0, "conduction_spin_splitting_meV": 0, "conduction_spin_splitting_coefficient_α_eV_Å": 0}, "structure": {"cell": {"a": 6.817, "b": 11.761, "c": 7.676, "beta": 106.51}, "sites": [["Li", "2a", 0, 0, 0], ["Tl", "2d", 0, 0.5, 0.5], ["Tl", "4h", 0, 0.1605, 0.5], ["Te", "4g", 0, 0.3342, 0], ["S", "4i", 0.2743, 0, 0.8116], ["S", "8j", 0.2398, 0.1705, 0.206]], "relaxed_in": "r²SCAN", "starting_structure": "a calculated one from the Alexandria database"}, "ground_state": {"method": "r²SCAN", "program": "dft", "energy_above_hull_meV_per_atom": 55, "magnetic_order": "none"}, "notes_on_the_results": {"notes": ["In so narrow a gap the coupling may have inverted the bands, which this calculation doesn't check.", "Without the coupling, neither edge is a threefold level that lies clear of the other bands, so no split-off energy is given.", "The remaining notes are on the crystal's structure and ground state.", "In r²SCAN, a gap as narrow as this crystal's is often half the real one, or less."]}, "run_times": {"this_property": ["r²SCAN+SOC single point with band energies (12 atoms, 60 k-points, with a search for the band edges over many further k-points): 14 s on 16 vCPUs (Intel Xeon)."]}}